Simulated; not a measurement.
{"formula": "La2PdAl", "space_group": "R3m", "property": "optical response and colour of a metal", "method": {"name": "r²SCAN", "program": "dft", "known_error": "In our tests on 21 metals, its reflectance near 633 nm missed the measured one by 4 percentage points in the median, but by 19 to 28 in copper, TiN and AuAl₂, and in an earlier test by 38 in VN."}, "notes": ["The spectrum is that of independent particles, without local fields or spin–orbit coupling. The free electrons' damping isn't calculated, but taken as 0.1 eV. The transitions between bands are smeared by 0.1 eV, and their lifetimes, which would smooth peaks and dips, are left out.", "A reflectance is a flat surface's at normal incidence, and the colour is that of its mirror reflection in daylight. They and ε are means over polarisations. The film is free-standing and has that mean ε, and the sunlight is AM1.5G. The sphere is far smaller than the wavelength, and a value for a range is a mean over photon energy. The dip is the lowest clear local minimum from 390 to 750 nm, and its place is only rough.", "r²SCAN misplaces the f levels of La, so the transitions from or to them are unreliable.", "The lowest plasmon is taken as the first energy at which ε₁ rises through zero with an ε₂ under 2, or under 5 if that zero is sharp. The strongest peak of energy loss can lie far higher. Over 8 eV ε₁ often grazes zero, so the plasmon can be many eV wide, and another zero could have counted. Its energy hasn't been tested against measurement."], "structure": {"cell": {"a": 4.628, "c": 16.4}, "sites": [["La", "3a", 0, 0, 0], ["La", "3a", 0, 0, 0.2101], ["Pd", "3a", 0, 0, 0.4317], ["Al", "3a", 0, 0, 0.7752]], "relaxed_in": "r²SCAN", "starting_structure": "a calculated one from the Alexandria database"}, "values": {"unscreened_plasma_energy_of_free_electrons_eV": 3.68, "least_unscreened_plasma_energy_over_polarisations_eV": 3.31, "polarisation_of_plasmon_and_onset": "along c", "lowest_plasmon_eV": 10.87, "interband_onset_eV": null, "reflectance_percent": {"450 nm": 58, "550 nm": 56, "633 nm": 61, "650 nm": 61}, "permittivity_at_633_nm": {"ε1": -5.8, "ε2": 24}, "dip_in_reflectance": {"wavelength_nm": 520, "reflectance_percent": 53}, "interband_ε2": {"0.5 eV": 79, "0.75 eV": 48, "1 eV": 38, "1.25 eV": 29, "1.5 eV": 24, "2 eV": 22, "3 eV": 11, "5 eV": 7.2}, "plasmonic_quality_−ε1/ε2_at_633_nm": 0.24, "colour_CIELAB": {"L*": 80, "a*": 5, "b*": 0, "C*": 5}, "sunlight_absorbed_by_an_opaque_piece_percent": 40, "daylight_through_a_10_nm_film_percent": 25, "width_of_hyperbolic_range_eV": 0.0, "absorption_of_a_small_sphere_in_water_um2_per_um3": {"400 to 700 nm": 17, "700 to 1350 nm": 5.2}, "mean_interband_ε2_from_800_to_2500_nm": 41}, "ground_state": {"method": "r²SCAN", "program": "dft", "energy_above_hull_meV_per_atom": 91, "magnetic_order": "none"}, "notes_on_the_results": {"notes": ["The free electrons' plasma energy is 3.68 eV (3.3 across c and 4.3 along c). The plasmon is given for light polarised along c, where the crystal conducts best. With the transitions between bands, the lowest plasmon lies at 10.87 eV, where that polarisation's ε₁ rises through zero and ε₂, with the free electrons' part, is 0.89.", "Up to 8 eV, the mean ε₂ of the transitions between bands has a local peak of 79 at 0.5 eV. For light polarised along c, the ε₂ of the transitions between bands is already over 1 at 0.3 eV, the lowest energy that is looked at, so no onset is given. A clear window, in which it stays under 1 just above the plasmon, is looked for only where the plasmon lies under 5 eV.", "The absorption of a small sphere of it in water has no strong, clear peak between 0.5 and 5 eV, but rises to 72 μm² per μm³ by 5 eV. The sphere's plasmon needs ε₁ near −3.5 and a small ε₂.", "From 0.34 eV to 0.55 eV, ε₁ is negative for one polarisation and positive for another, and that is the widest of several such stretches. But to count as hyperbolic it has to be larger in size than ε₂ in both, and no such range is 0.05 eV wide. Within that stretch it comes nearest at 0.43 eV, where ε is 22 + 78i across c and −38 + 112i along c."]}, "run_times": {"this_property": ["r²SCAN single point with independent-particle optics (4 atoms, 675 k-points, 80 bands, k·p interpolation between the k-points): 1.8 min on 4 vCPUs (Intel Xeon)."]}}